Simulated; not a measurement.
{"formula": "Y4AlSe3", "space_group": "Cmmm", "property": "electric field gradients and quadrupole couplings", "method": {"name": "r²SCAN+rVV10", "program": "dft", "known_error": "In our tests on 74 crystals, 83 quadrupole couplings of various elements lay typically 10% from the measured ones, and within 25% four times in five, though small ones can be far off."}, "notes": ["The gradients are for atoms at rest. Vzz is the tensor's principal value of largest size. A coupling is the size of eQVzz/h, for the isotope's tabulated quadrupole moment Q (Stone, IAEA, INDC(NDS)-0833, 2021). A site's number counts its element's sites in the structure's order."], "caution": "Some of these results are doubtful; see the notes after them.", "values": {"sites": {"Y1": {"Vzz_1e21_V_per_m2": 4.42, "asymmetry": 0.17}, "Y2": {"Vzz_1e21_V_per_m2": -3.56, "asymmetry": 0.37}, "Al": {"Vzz_1e21_V_per_m2": 2.63, "asymmetry": 0.04, "Vzz_axis": "along c", "isotope": "27Al", "quadrupole_coupling_size_MHz": 9.31, "highest_NQR_line_MHz": 2.79}, "Se1": {"Vzz_1e21_V_per_m2": 3.72, "asymmetry": 0.96}, "Se2": {"Vzz_1e21_V_per_m2": 3.6, "asymmetry": 0.43}}}, "structure": {"cell": {"a": 8.434, "b": 11.699, "c": 3.996}, "sites": [["Y", "4g", 0.2506, 0, 0], ["Y", "4j", 0, 0.2547, 0.5], ["Al", "2c", 0.5, 0, 0.5], ["Se", "2d", 0, 0, 0.5], ["Se", "4e", 0.25, 0.25, 0]], "relaxed_in": "r²SCAN+rVV10", "starting_structure": "a calculated one from the Alexandria database"}, "ground_state": {"method": "r²SCAN+rVV10", "program": "dft", "energy_above_hull_meV_per_atom": 40, "magnetic_order": "none"}, "notes_on_the_results": {"notes": ["By Löwdin's projections, Al's p orbital along the axis of Vzz holds 0.77 electrons, and the two across it 0.95 each on average. These counts move charge from anions to cations, so they compare only between sites with like neighbours, and to about 0.03 electron. In our tests an imbalance of under 0.2 electron followed the gradient poorly.", "At Y1, Y2, Se1 and Se2, a coarser mesh of k-points may change the gradient by up to a quarter, or by 0.04 × 10²¹ V/m² where it is small.", "Where the asymmetry is near 1, Vzz's sign and axis say little.", "The remaining notes are on the crystal's structure and ground state.", "Another structure of this formula, one from OQMD in space group Pm-3m, lies 22 meV per atom below the crystal."]}, "run_times": {"this_property": ["r²SCAN+rVV10 single point with electric field gradients, 2 runs (8 atoms): 12 s (960 k-points) and 17 s (2,112 k-points) on 16 vCPUs (AMD EPYC).", "r²SCAN+rVV10 single point (8 atoms, 432 k-points): 33 s on 4 vCPUs (Intel Xeon).", "Together these used 9.9 vCPU-minutes."]}}